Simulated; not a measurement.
{"formula": "TiVP2", "space_group": "P-3m1", "property": "magnetic ground state among collinear orders", "method": {"name": "r²SCAN", "program": "dft", "known_error": "On metals of V to Ni other than oxides and halides in our tests, it told rightly whether a magnet has a net moment or is an antiferromagnet in 82 of 96, made strong magnets' net moments 14% too large on average, and gave moments to 13 of 22 that have no magnetic order. Its competing phases and elements may have used any of our builds. Put on one zero, their energies agreed within 0.13 meV per atom in nine of ten, but about one magnetic run in fifty ended in another state."}, "notes": ["The moments are spins alone, and a site's is that within a sphere whose radius is about 0.4 of its atom's shortest bond.", "Plain r²SCAN's moments in the antiferromagnetic metals that we tested were about right where the measured ones are large, but 1 to 2 μB too high where those are about 2 μB or less. Plain r²SCAN also gives moments, small or large, to many metals that have no magnetic order."], "caution": "Some of these results are doubtful; see the notes after them.", "values": {"magnetic_order": "antiferromagnetic", "kind_of_order_is_decided_in_this_method": true, "net_moment_μB_per_formula_unit": 0.0, "site_moments_μB": {"V": [1.42, -1.42]}, "list_of_orders": [{"order": "the ground state's order (spins opposed in 2/3 of the V–V pairs at 3.38 Å, 2/3 at 5.85 Å and all at 6.06 Å)", "energy_meV_per_magnetic_atom": -86}, {"order": "spins opposed in 2/3 of the V–V pairs at 3.38 Å, 1/3 at 5.85 Å and all at 6.06 Å", "energy_meV_per_magnetic_atom": -83}, {"order": "spins opposed in 2/3 of the V–V pairs at 3.38 Å, 2/3 at 5.85 Å and none at 6.06 Å", "energy_meV_per_magnetic_atom": -63}, {"order": "spins opposed in 1/3 of the V–V pairs at 3.38 Å, 2/3 at 5.85 Å and all at 6.06 Å", "energy_meV_per_magnetic_atom": -49}, {"order": "parallel spins", "energy_meV_per_magnetic_atom": 0}]}, "structure": {"cell": {"a": 3.41, "c": 6.005}, "sites": [["Ti", "1a", 0, 0, 0], ["V", "1b", 0, 0, 0.5], ["P", "2d", "1/3", "2/3", 0.2548]], "relaxed_in": "r²SCAN", "starting_structure": "a calculated one from the Alexandria database"}, "ground_state": {"method": "r²SCAN", "program": "dft", "energy_above_hull_meV_per_atom": 46}, "notes_on_the_results": {"notes": ["By their coarse meshes of k-points, the list's energies can be several meV off.", "Spins are opposed in 2/3 of the V–V pairs at 3.41 Å. The spins form alternating (011) layers, 2.6 Å apart.", "This is the lowest state found from nine collinear starts. The list's distances and energies, per V, are from rougher runs with fewer k-points, on the structure relaxed from parallel spins. With the two compared states relaxed and with the full k-points, this state lies 92 meV per V below parallel spins. The list leaves out further states, from −46 up.", "In its magnetic order, a distortion strains the crystal by up to 0.2%, which is averaged out in the structure that is given."]}}